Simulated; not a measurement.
{"formula": "Y4Ag3Ga", "space_group": "R-3m", "property": "orbital make-up of the electronic states", "method": {"name": "r²SCAN, with Löwdin's projections of the states", "program": "our DFT code", "known_error": "In our tests on 61 crystals, our DFT code and VASP agreed within 0.05 eV on a centre and 1 point on a share nine times in ten, but another choice of orbitals often changes a share by 10 to 60% of itself, and typically moves a centre by 0.1 eV, or by 0.3 for an early metal's d and 0.7 for a metal's p."}, "notes": ["Our DFT code projects the states on free atoms' orbitals, made orthogonal by Löwdin's method, and our own script averages over energy, so counts and shares are approximate.", "A shell's centre is the mean energy of the middle 80% of its filled states, over all its element's atoms, and its marks are the means around their 10% and 90% points. Its count includes its share of the bonds, so a formally empty shell has one too.", "Energies are from the Fermi level, and states are counted down to −12 eV, or −17 for Y 4d, Ga 4s and Ga 4p. A shell may have gaps between its marks, so its centre is a mean and needn't be a level. Weight in a distant band can pull a mark far out, and the centre too.", "Densities of states are of both spins, and are converged to about 5%, except beside narrow peaks and in dips. Those at the Fermi level are averaged over about 0.1 eV, so beside a steep edge they take in its tail.", "The rest of the states lies in shells that aren't named, such as most elements' outer s, or in no orbital, as between the atoms. Most metals' empty p shells aren't projected on, so their neighbours' counts and shares take in part of that weight.", "The d shell of Y is wide enough to take in part of the neighbours' states, so its weight in the filled states and at the Fermi level can be too high."], "structure": {"cell": {"a": 5.103, "c": 25.147}, "sites": [["Y", "6c", 0, 0, 0.1262], ["Y", "6c", 0, 0, 0.376], ["Ag", "3a", 0, 0, 0], ["Ag", "6c", 0, 0, 0.2513], ["Ga", "3b", 0, 0, 0.5]], "relaxed_in": "r²SCAN", "starting_structure": "a calculated one from the Alexandria database"}, "values": {"filled_shells": {"Y 4d": {"electrons_per_atom": 2.1, "centre_eV": -2.01, "lower_mark_eV": -5.4, "upper_mark_eV": -0.3}, "Ag 4d": {"electrons_per_atom": 9.7, "centre_eV": -5.25, "lower_mark_eV": -5.6, "upper_mark_eV": -4.8}, "Ga 4s": {"electrons_per_atom": 1.2, "centre_eV": -6.34, "lower_mark_eV": -7.2, "upper_mark_eV": -3.7}, "Ga 4p": {"electrons_per_atom": 2.7, "centre_eV": -1.84, "lower_mark_eV": -4.2, "upper_mark_eV": -0.6}}, "states_at_the_fermi_level_per_eV_per_atom": 0.69, "mean_states_per_eV_per_atom_in_ranges_from_the_fermi_level": {"−1.5 to 0 eV": 0.6, "−0.3 to 0 eV": 0.64, "0 to 0.3 eV": 0.74, "0 to 1.5 eV": 0.83}, "shares_at_the_fermi_level_percent": {"Y 4d": 65, "Ga 4p": 10, "Ag 4d": 4, "the rest": 21}, "states_at_the_fermi_level_per_eV_per_atom_of_its_element": {"Y 4d": 0.89, "Ag 4d": 0.064, "Ga 4s": 0.02, "Ga 4p": 0.54}}, "ground_state": {"method": "r²SCAN", "program": "our DFT code", "energy_above_hull_meV_per_atom": 17, "magnetic_order": "none"}, "notes_on_the_results": {"notes": ["Within 1.5 eV of the Fermi level the density of states, per eV and atom and averaged over about 0.1 eV, is highest (1.32) at +0.45 eV. It stays above half of that from −0.13 to +0.72 eV. Within 1.5 eV of the Fermi level it is lowest (0.22) at +0.90 eV."]}, "run_times": {"this_property": ["Our DFT code, r²SCAN single point with density of states (8 atoms, 8×8×8 k-mesh, 15×15×15 k-mesh for the density of states): 23 s on 16 vCPUs (AMD EPYC)."]}}